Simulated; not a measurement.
{"formula": "Sr2InSnSe5", "space_group": "Cmc2_1", "property": "plasma frequency and Fermi velocity", "method": {"name": "r²SCAN+rVV10", "program": "The DFT code and BoltzTraP2 26.3.1", "known_error": "In our tests on 28 metals, its plasma frequencies missed the measured ones by 13% in the median and were mostly too high, most of all in the magnets Fe and FeSn, at 1.7 and 2.6 times the measured."}, "notes": ["BoltzTraP2 interpolated the bands from 564 irreducible k-points. The sums over the Fermi surface are at 300 K, without spin–orbit coupling. The plasma frequency is Drude's, unscreened. All electrons are taken to have one mean free path λ, which isn't calculated. Correlations that make electrons heavier are left out."], "structure": {"cell": {"a": 4.165, "b": 18.614, "c": 12.763}, "sites": [["Sr", "4a", 0, 0.1097, 0], ["Sr", "4a", 0, 0.127, 0.3695], ["In", "4a", 0, 0.4392, 0.2322], ["Sn", "4a", 0, 0.2218, 0.6542], ["Se", "4a", 0, 0.0478, 0.6141], ["Se", "4a", 0, 0.2782, 0.0052], ["Se", "4a", 0, 0.3066, 0.3115], ["Se", "4a", 0, 0.3629, 0.6805], ["Se", "4a", 0, 0.4975, 0.9077]], "relaxed_in": "r²SCAN+rVV10", "starting_structure": "a calculated one from the Alexandria database"}, "values": {"plasma_frequency_eV": 1.84, "rms_fermi_velocity_1e5_m_per_s": 2.69, "resistivity_times_mean_free_path_1e-16_ohm_m2": 45.3, "lowest_plasma_frequency_eV": 0.95, "highest_plasma_frequency_eV": 2.19, "resistivity_times_mean_free_path_along_best_axis_1e-16_ohm_m2": 31.7, "resistivity_times_mean_free_path_along_worst_axis_1e-16_ohm_m2": 142}, "ground_state": {"method": "r²SCAN+rVV10", "program": "dft", "energy_above_hull_meV_per_atom": 39, "magnetic_order": "none"}, "notes_on_the_results": {"notes": ["The plasma frequency is 2.19 eV along a, 2.11 along c and 0.95 along b, with a root mean square of 1.84. On their own k-mesh, these sums have 0.49 states per eV and atom at the Fermi level.", "The resistivity times λ is 31.7 × 10⁻¹⁶ Ω m² along a, 36.2 along c and 142 along b, with a harmonic mean of 45.3."]}, "run_times": {"this_property": ["r²SCAN+rVV10 single point with band energies, 7 runs (18 atoms, 120 k-points): from 25 s (bands at 44 k-points) to 2.2 min (bands at 320 k-points) on 16 vCPUs (AMD EPYC), summing to 11 min.", "BoltzTraP2, band interpolation and Boltzmann transport, 4 runs (18 atoms, 2 bands): from 2 s (44 irreducible k-points) to 3 s (564 irreducible k-points) on 4 vCPUs (Intel Xeon), summing to 9 s.", "Together these used 2.9 vCPU-hours."]}}